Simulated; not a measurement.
{"property": "hyperfine couplings of a paramagnetic defect, as ESR and ENDOR would see them", "host": "quartz-type GeO₂", "formula": "GeO2", "defect": "a vacancy of O next to a vacancy of O", "symbol": "v_O–v_O", "charge": 1, "spin_S": "1/2", "method": "Every coupling is calculated by DFT, and not measured, in the plane-wave PAW program VASP 6.6.1 (a patched build), with the tensors as in Szász, Hornos, Marsman and Gali (Phys. Rev. B 88, 075202). Each is under its method's name: the screened hybrid HSE06; DD-PBE0, an unscreened hybrid with a share of 1/ε∞ = 0.339 of exact exchange (with ε∞ from r²SCAN in our DFT code); the meta-GGA r²SCAN; or the GGA PBEsol. With less exact exchange a trapped carrier tends to spread further. The cell has 126 sites, on r²SCAN's lattice from our DFT code, with the Γ point alone, a cutoff of 400 eV and the PAW files Ge_d_GW and O. The starting structure and the spin came from an earlier search over sites, shapes and spins, in r²SCAN and HSE06 in our DFT code. HSE06 relaxed it at that spin, aiming at forces under 0.05 eV/Å. Each method was then made self-consistent at that one structure and spin, from HSE06's orbitals. The contact term includes VASP's perturbative term for the core's polarisation at O, which VASP finds with a GGA's potential in every method. It leaves out the frozen core's polarisation at Ge. The calculation is scalar-relativistic, with no spin–orbit coupling, and so has no g shift and no orbital term. It has no vibrations either. Nuclear spins, moments and abundances are from EasySpin's table, after Stone (IAEA INDC(NDS)-0658 and 0650).", "lab_check": "For nuclei other than transition-metal guests' own, the method passed its check against 73 measured couplings of 45 centres: HSE06's median error in a coupling's size was 7%, with 65 within 30%. DD-PBE0's was 7%, r²SCAN's 10% and PBEsol's 19%. HSE06's median error in 16 measured quadrupole couplings' sizes was 8%, and 58 of 71 centres had the point group of their source's model. Signs weren't checked, and many of the measured values were read from abstracts or from others' tables. Another 8 measured centres have no finished calculation.", "known_error": "In tests in HSE06 on a few centres, the largest coupling of the atom with the most spin changed by up to 7% in a cell twice as large (5 centres, in SiC, AlN, Si₃N₄ and HfO₂), by up to 3% with a higher cutoff and finer grids (9 centres), and by under 1% when relaxed further (10). In the first two of those tests, weaker couplings changed by up to 11% and 6%. All of those were at the Γ point. For five more centres in smaller cells of InGaZnO₄, In₂O₃ and ZnO, three of them at a mean-value point, the higher cutoff and finer grids changed none by over 4%. In narrower gaps the spin reaches further, and the errors are larger: for Se⁺ in Si, in PBEsol, 512 sites on a mesh changed the nearest Si's coupling by about 20%, and a weaker one by over a factor of two. Each PAW file was tested on a few small radicals or free ions, against all-electron X2C in PySCF in the same functional, with the coupling's operator by our own code. Each isotope below has VASP's error in a for the worst test with s-like spin, and for the worst with pure p or d spin, whose a comes from polarisation alone, where there was such a test. Those errors are percentages of the all-electron HSE06 value, and a positive one lies on the side away from zero. With p or d spin, much of r²SCAN's and PBEsol's difference from HSE06 in a is this error in the core's treatment, so b and the atoms' spins compare the functionals more fairly. The field gradients weren't tested in that way. Quadrupole couplings of B, Zn, Ga, Ge and In may be somewhat off. Searching 61 defects again, with three times the random moves, found a lower state at 7 of their 183 stable charges (4%).", "definitions": "Couplings are for H = S·A·I, with the state's whole spin S, and include the sign of the isotope's magnetic moment. The isotropic part a is the contact term. The axial part b is half of the dipolar principal value of largest size, so an axial tensor has a + 2b along its axis and a − b across it. At g = 2, 28.0 MHz splits a line by 1 mT. Vzz is the electric field gradient's principal value of largest size, and η is |Vxx − Vyy|/|Vzz|. In the methods other than HSE06, b and Vzz are from the principal values whose axes lie nearest to HSE06's. An atom's spin is the net spin, in electrons, of all the space that is nearer to it than to any other atom, so a vacancy's is shared among its neighbours. The parts by angular momentum are those within its PAW sphere, which misses much of a diffuse orbital and can take in some of a neighbour's. Places are in Å from the defect's middle. They and the axes are in the Cartesian frame of the primitive cell below. A small v is a vacancy.", "notes": ["In the search this charge was never the lowest, at any Fermi level in the gap, so it would be seen only out of equilibrium, as after light or irradiation."], "structure_in_HSE06": {"in_words": "One Ge lies between the sites, with 4 O at 1.70 to 1.92 Å. A 2-fold site of O is empty, 5.70 Å from the Ge. A 2-fold site of O is empty, 3.06 Å from the Ge. A 4-fold site of Ge is empty, 1.33 Å from the Ge. Of the host's other atoms, these have drawn together: Ge–Ge from 3.16 to 2.56 Å. A host's atom between the sites, with an empty site beside it, has sometimes just swung aside, with its bonds whole.", "atoms_as_element_x_y_z_spin": ["Ge -1.65 0.95 1.64 0.00", "Ge 1.00 -1.52 -1.42 0.50", "Ge 3.00 -2.04 -2.93 0.18", "O -2.13 1.71 0.20 0.00", "O -2.12 -0.69 1.56 0.00", "O 0.00 0.99 2.15 0.00", "O -2.54 2.01 2.96 0.00"]}, "spin_on_all_atoms_by_element": {"HSE06": {"Ge": 0.7, "O": 0.3}, "DD-PBE0": {"Ge": 0.71, "O": 0.29}, "r²SCAN": {"Ge": 0.68, "O": 0.32}, "PBEsol": {"Ge": 0.66, "O": 0.34}}, "isotopes": {"⁷³Ge": {"I": "9/2", "γ/2π_MHz/T": -1.49, "Q_barn": -0.19, "natural_abundance_percent": 7.73, "tests_on_radicals": {"with s-like spin": {"all_electron_a_in_HSE06_MHz": -209, "VASP's_error_percent": {"HSE06": -3, "r²SCAN": -4, "PBEsol": 0}}, "with pure p spin": {"all_electron_a_in_HSE06_MHz": -60.2, "VASP's_error_percent": {"HSE06": -12, "r²SCAN": -18, "PBEsol": 1}}, "VASP's_error_in_b_in_HSE06_percent": -1}}, "¹⁷O": {"I": "5/2", "γ/2π_MHz/T": -5.774, "Q_barn": -0.0256, "natural_abundance_percent": 0.038, "tests_on_radicals": {"with s-like spin": {"all_electron_a_in_HSE06_MHz": -275, "VASP's_error_percent": {"HSE06": 3, "r²SCAN": 15, "PBEsol": 6}}, "with pure p spin": {"all_electron_a_in_HSE06_MHz": -58.8, "VASP's_error_percent": {"HSE06": 5, "r²SCAN": 69, "PBEsol": 19}}, "VASP's_error_in_b_in_HSE06_percent": 2}}}, "about_the_shells": "No symmetry was imposed on the runs. The approximate point group has those of the crystal's operations that keep the nearby atoms within 0.07 Å (0.2 Å in a flexible network, if its bonds match), and the main spins and their couplings within 15%, in HSE06 or on a mesh if one was run. Spins and tensors are averaged over it, since the supercell and its k-point often have less symmetry than the defect. Where they split like nuclei by more than that, the group found is too low. A shell is the nuclei of one element that lie about as far from the defect's middle and whose principal values match within about 5% of the largest, by symmetry or by chance. Its values are their mean, and its place, neighbours and axis are those of one of them. Only the defect's own atoms, those with the most spin and the most strongly coupled are given, and none that lies nearly as close to the defect's image in the next cell. The values are for one frozen structure, whose spin can be gathered on fewer atoms than ESR finds. A real centre that hops or tunnels between like distortions shows their average, and one on another of the host's sites may differ.", "approximate_point_group": "C1", "shells": [{"nucleus": "⁷³Ge", "count": 1, "role": "the defect's own", "place_Å": "-1.65 0.95 1.64", "from_the_nearest_atom_with_the_most_spin_Å": 4.74, "neighbours": "4 O at 1.70 to 1.92 Å", "spin_on_each_atom": {"HSE06": 0.0, "DD-PBE0": 0.0, "r²SCAN": 0.001, "PBEsol": 0.001}, "isotropic_a_MHz": {"HSE06": 0.03, "DD-PBE0": 0.04, "r²SCAN": 0.01, "PBEsol": -0.02}, "axial_b_MHz": {"HSE06": -0.03, "DD-PBE0": -0.03, "r²SCAN": -0.03, "PBEsol": -0.02}, "principal_values_in_HSE06_MHz": [0.05, 0.05, -0.02], "quadrupole_coupling_eQVzz/h_MHz": {"HSE06": -64.9, "DD-PBE0": -67.0, "r²SCAN": -60.8, "PBEsol": -57.9}, "η_in_HSE06": 0.07}, {"nucleus": "⁷³Ge", "count": 1, "role": "the one with the most spin in HSE06", "place_Å": "1.00 -1.52 -1.42", "neighbours": "2 O at 1.78 Å and 1 Ge at 2.56 Å", "spin_on_each_atom": {"HSE06": 0.503, "DD-PBE0": 0.513, "r²SCAN": 0.483, "PBEsol": 0.46}, "spin_in_its_sphere_in_HSE06": {"s": 0.116, "p": 0.178, "d": 0.003}, "isotropic_a_MHz": {"HSE06": -392, "DD-PBE0": -405, "r²SCAN": -377, "PBEsol": -360}, "axial_b_MHz": {"HSE06": -21.7, "DD-PBE0": -22.6, "r²SCAN": -21.1, "PBEsol": -18.9}, "principal_values_in_HSE06_MHz": [-435, -372, -368], "axis_of_b_in_HSE06": "-0.22 0.93 0.28", "quadrupole_coupling_eQVzz/h_MHz": {"HSE06": 32.5, "DD-PBE0": 32.6, "r²SCAN": 31.1, "PBEsol": 31.9}, "η_in_HSE06": 0.81}, {"nucleus": "⁷³Ge", "count": 1, "place_Å": "3.00 -2.04 -2.93", "from_the_nearest_atom_with_the_most_spin_Å": 2.56, "neighbours": "3 O at 1.76 to 1.77 Å and 1 Ge at 2.56 Å", "spin_on_each_atom": {"HSE06": 0.182, "DD-PBE0": 0.183, "r²SCAN": 0.181, "PBEsol": 0.174}, "spin_in_its_sphere_in_HSE06": {"s": 0.073, "p": 0.068, "d": 0.003}, "isotropic_a_MHz": {"HSE06": -257, "DD-PBE0": -258, "r²SCAN": -259, "PBEsol": -254}, "axial_b_MHz": {"HSE06": -8.25, "DD-PBE0": -8.49, "r²SCAN": -8.12, "PBEsol": -7.34}, "principal_values_in_HSE06_MHz": [-273, -249, -248], "axis_of_b_in_HSE06": "-0.65 0.19 0.73", "quadrupole_coupling_eQVzz/h_MHz": {"HSE06": 24.6, "DD-PBE0": 25.8, "r²SCAN": 24.0, "PBEsol": 20.8}, "η_in_HSE06": 0.64}, {"nucleus": "¹⁷O", "count": 1, "place_Å": "0.73 -2.50 0.05", "from_the_nearest_atom_with_the_most_spin_Å": 1.78, "neighbours": "2 Ge at 1.73 to 1.78 Å", "spin_on_each_atom": {"HSE06": 0.051, "DD-PBE0": 0.051, "r²SCAN": 0.052, "PBEsol": 0.055}, "spin_in_its_sphere_in_HSE06": {"s": 0.008, "p": 0.032}, "isotropic_a_MHz": {"HSE06": -71.0, "DD-PBE0": -71.8, "r²SCAN": -74.2, "PBEsol": -70.4}, "core's_part_of_a_in_HSE06_MHz": 4.04, "axial_b_MHz": {"HSE06": -8.31, "DD-PBE0": -8.37, "r²SCAN": -8.58, "PBEsol": -7.91}, "principal_values_in_HSE06_MHz": [-87.6, -63.8, -61.6], "axis_of_b_in_HSE06": "0.10 0.97 -0.22", "quadrupole_coupling_eQVzz/h_MHz": {"HSE06": -7.54, "DD-PBE0": -7.6, "r²SCAN": -7.26, "PBEsol": -7.22}, "η_in_HSE06": 0.58}, {"nucleus": "¹⁷O", "count": 1, "place_Å": "2.65 -3.60 -3.65", "from_the_nearest_atom_with_the_most_spin_Å": 3.47, "neighbours": "2 Ge at 1.73 to 1.76 Å", "spin_on_each_atom": {"HSE06": 0.044, "DD-PBE0": 0.043, "r²SCAN": 0.048, "PBEsol": 0.051}, "spin_in_its_sphere_in_HSE06": {"s": 0.003, "p": 0.036}, "isotropic_a_MHz": {"HSE06": -26.9, "DD-PBE0": -27.6, "r²SCAN": -29.2, "PBEsol": -25.3}, "core's_part_of_a_in_HSE06_MHz": 5.83, "axial_b_MHz": {"HSE06": -7.64, "DD-PBE0": -7.41, "r²SCAN": -8.33, "PBEsol": -8.28}, "principal_values_in_HSE06_MHz": [-42.2, -19.4, -19.2], "axis_of_b_in_HSE06": "-0.33 0.76 0.56", "quadrupole_coupling_eQVzz/h_MHz": {"HSE06": -7.33, "DD-PBE0": -7.37, "r²SCAN": -7.05, "PBEsol": -7.03}, "η_in_HSE06": 0.64}, {"nucleus": "¹⁷O", "count": 1, "place_Å": "4.68 -2.22 -2.42", "from_the_nearest_atom_with_the_most_spin_Å": 3.88, "neighbours": "2 Ge at 1.73 to 1.76 Å", "spin_on_each_atom": {"HSE06": 0.042, "DD-PBE0": 0.04, "r²SCAN": 0.046, "PBEsol": 0.049}, "spin_in_its_sphere_in_HSE06": {"s": 0.002, "p": 0.035}, "isotropic_a_MHz": {"HSE06": -16.4, "DD-PBE0": -16.8, "r²SCAN": -19.2, "PBEsol": -16.1}, "core's_part_of_a_in_HSE06_MHz": 5.94, "axial_b_MHz": {"HSE06": -7.51, "DD-PBE0": -7.26, "r²SCAN": -8.16, "PBEsol": -8.21}, "principal_values_in_HSE06_MHz": [-31.5, -9.13, -8.74], "axis_of_b_in_HSE06": "0.92 -0.21 -0.32", "quadrupole_coupling_eQVzz/h_MHz": {"HSE06": -7.53, "DD-PBE0": -7.59, "r²SCAN": -7.24, "PBEsol": -7.24}, "η_in_HSE06": 0.6}, {"nucleus": "¹⁷O", "count": 1, "place_Å": "-0.10 -2.27 -2.61", "from_the_nearest_atom_with_the_most_spin_Å": 1.78, "neighbours": "2 Ge at 1.73 to 1.78 Å", "spin_on_each_atom": {"HSE06": 0.082, "DD-PBE0": 0.08, "r²SCAN": 0.086, "PBEsol": 0.09}, "spin_in_its_sphere_in_HSE06": {"s": 0.001, "p": 0.07}, "isotropic_a_MHz": {"HSE06": -0.12, "DD-PBE0": -1.06, "r²SCAN": -6.27, "PBEsol": 0.94}, "core's_part_of_a_in_HSE06_MHz": 12.4, "axial_b_MHz": {"HSE06": -15.1, "DD-PBE0": -15.0, "r²SCAN": -15.7, "PBEsol": -15.3}, "principal_values_in_HSE06_MHz": [-30.4, 15.2, 14.8], "axis_of_b_in_HSE06": "-0.09 0.81 0.58", "quadrupole_coupling_eQVzz/h_MHz": {"HSE06": -7.23, "DD-PBE0": -7.29, "r²SCAN": -6.96, "PBEsol": -6.91}, "η_in_HSE06": 0.65}, {"nucleus": "¹⁷O", "count": 1, "place_Å": "2.97 -0.92 -4.30", "from_the_nearest_atom_with_the_most_spin_Å": 3.55, "neighbours": "2 Ge at 1.73 to 1.77 Å", "spin_on_each_atom": {"HSE06": 0.021, "DD-PBE0": 0.019, "r²SCAN": 0.022, "PBEsol": 0.026}, "spin_in_its_sphere_in_HSE06": {"s": 0.002, "p": 0.016}, "isotropic_a_MHz": {"HSE06": -19.1, "DD-PBE0": -19.0, "r²SCAN": -20.1, "PBEsol": -20.2}, "core's_part_of_a_in_HSE06_MHz": 2.49, "axial_b_MHz": {"HSE06": -3.73, "DD-PBE0": -3.58, "r²SCAN": -3.97, "PBEsol": -4.2}, "principal_values_in_HSE06_MHz": [-26.6, -15.5, -15.3], "axis_of_b_in_HSE06": "-0.13 -0.16 0.98", "quadrupole_coupling_eQVzz/h_MHz": {"HSE06": -7.88, "DD-PBE0": -7.92, "r²SCAN": -7.61, "PBEsol": -7.6}, "η_in_HSE06": 0.44}], "agreement_between_methods": {"about": "Each is against HSE06. The overlap is 1 − Σ|s − s′|/Σ(|s| + |s′|) over all atoms, and is 1 where their spins are the same. The counts and the mean are over the shells above that have a principal value of 5 MHz or more in HSE06, and the mean is of the changes' sizes, in the principal value whose axis lies nearest to that of HSE06's largest.", "DD-PBE0": {"overlap_of_the_atoms'_spins": 0.99, "shells_with_the_same_sign_of_a": "7 of 7", "same_strongest_shell": true, "mean_change_in_the_largest_principal_value_percent": 1}, "r²SCAN": {"overlap_of_the_atoms'_spins": 0.98, "shells_with_the_same_sign_of_a": "7 of 7", "same_strongest_shell": true, "mean_change_in_the_largest_principal_value_percent": 8}, "PBEsol": {"overlap_of_the_atoms'_spins": 0.95, "shells_with_the_same_sign_of_a": "6 of 7", "same_strongest_shell": true, "mean_change_in_the_largest_principal_value_percent": 4}}, "host_crystal": {"space_group": "P3_121", "primitive_cell_Å": ["4.9873 0.0000 0.0000", "-2.4936 4.3191 0.0000", "0.0000 0.0000 5.6746"], "supercell_matrix": [[0, 1, -2], [2, -1, 0], [-3, -2, 0]], "nearest_image_Å": 12.4}, "run_times": ["a rough start in PBEsol or PBEsol+U, an HSE06 relaxation, and the couplings in HSE06 and then in the three other methods, in VASP (124 atoms): 8,135 s on 16 vCPUs (AMD EPYC)."]}